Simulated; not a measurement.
{"formula": "SnS2", "space_group": "I-42d", "property": "electric field gradients and quadrupole couplings", "method": {"name": "r²SCAN+rVV10", "program": "dft", "known_error": "In our tests on 74 crystals, 83 quadrupole couplings of various elements lay typically 10% from the measured ones, and within 25% four times in five, though small ones can be far off."}, "notes": ["The gradients are for atoms at rest. Vzz is the tensor's principal value of largest size. A coupling is the size of eQVzz/h, for the isotope's tabulated quadrupole moment Q (Stone, IAEA, INDC(NDS)-0833, 2021).", "Spin–orbit coupling is left out, which can move the gradients at and beside Sn. In our tests it moved some heavy elements' by next to nothing, and Bi's in Bi₂Se₃ by over half.", "The remaining notes are on the crystal's structure and ground state.", "The gap in r²SCAN+rVV10 is typically 20 to 30% too narrow, by our tests."], "values": {"sites": {"Sn": {"Vzz_1e21_V_per_m2": 1.02, "asymmetry": 0.0}, "S": {"Vzz_1e21_V_per_m2": -17.3, "asymmetry": 0.46, "Vzz_axis": "at 90° to its shortest bond (to Sn)", "isotope": "33S", "quadrupole_coupling_size_MHz": 29.0, "highest_NQR_line_MHz": 15.0}}}, "structure": {"cell": {"a": 5.611, "c": 10.301}, "sites": [["Sn", "4a", 0, 0, 0], ["S", "8d", 0.2629, 0.25, 0.125]], "relaxed_in": "r²SCAN+rVV10", "starting_structure": "a calculated one from the Open Quantum Materials Database"}, "ground_state": {"method": "r²SCAN+rVV10", "program": "dft", "energy_above_hull_meV_per_atom": 108, "magnetic_order": "none"}, "notes_on_the_results": {"notes": ["By Löwdin's projections, S's p orbital along the axis of Vzz holds 1.81 electrons, and the two across it 1.38 each on average. These counts move charge from anions to cations, so they compare only between sites with like neighbours, and to about 0.03 electron. In our tests such counts followed large changes of a gradient, but not always those of about 10%.", "The remaining notes are on the crystal's structure and ground state.", "The crystal lies 108 meV per atom above another structure of this formula, a measured one (COD 7038079) in space group P-3m1."]}, "run_times": {"this_property": ["r²SCAN+rVV10 single point with electric field gradients (6 atoms, 245 k-points): 19 s on 4 vCPUs (Intel Xeon).", "r²SCAN+rVV10 single point (6 atoms, 245 k-points): 15 s on 4 vCPUs (AMD EPYC).", "Together these used 2.3 vCPU-minutes."]}}